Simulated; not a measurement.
{"formula": "CsP2IO8", "space_group": "C2/m", "property": "refractive index and optical absorption", "method": {"name": "r²SCAN with spin–orbit coupling, by independent particles, with the shift that would give HSE06's gap without the coupling, and without excitons, local fields or phonons", "program": "dft", "known_error": "In our tests it missed 15 measured gaps of compounds of Tl, Pb or Bi by 0.4 eV on average, mostly too low, and eight refractive indices were 4% too high."}, "notes": ["Each transition is smeared by 0.1 eV, which limits how well an onset is placed.", "The onsets share the error of HSE06's gap. In our tests on 150 semiconductors to which it gave 1 to 4 eV, HSE06 missed the measured gap by 0.3 eV on average, and was up to about 1 eV too narrow in ionic ones.", "The remaining notes are on the crystal's structure and ground state.", "The gap in r²SCAN is typically 20 to 30% too narrow, by our tests.", "With spin–orbit coupling a gap in r²SCAN is usually too narrow, so it needn't be nearer the real one than the gap without."], "values": {"refractive_index_at_long_wavelengths": 1.89, "electronic_permittivity": 3.57, "refractive_index_at_589_nm": 1.97, "refractive_index_at_589_nm_by_polarisation": {"at 32° from a": 1.89, "along b": 1.99, "at 25° from c": 2.01}, "birefringence_at_long_wavelengths": 0.094, "birefringence_at_589_nm": 0.119, "abbe_number": 14, "onset_of_direct_absorption_at_1_per_μm_eV": 3.61, "onset_above_band_gap_eV": 0.21, "onset_of_direct_absorption_at_10_per_μm_eV": 3.69, "direct_absorption_at_589_nm_per_μm": 0, "efficiency_of_an_ideal_solar_cell_0.5_μm_thick_by_direct_absorption_percent": 0.8}, "structure": {"cell": {"a": 8.324, "b": 5.35, "c": 8.983, "beta": 96.42}, "sites": [["Cs", "2a", 0, 0, 0], ["P", "4i", 0.3764, 0, 0.6886], ["I", "2c", 0, 0, 0.5], ["O", "4i", 0.2482, 0, 0.5469], ["O", "4i", 0.3151, 0, 0.8367], ["O", "8j", 0.0139, 0.2649, 0.33]], "relaxed_in": "r²SCAN", "starting_structure": "a calculated one from the Alexandria database"}, "ground_state": {"method": "r²SCAN", "program": "dft", "energy_above_hull_meV_per_atom": 29, "magnetic_order": "none"}, "notes_on_the_results": {"notes": ["Every transition is moved up by 0.77 eV, which without the coupling would make the least direct gap 3.94 eV, as in HSE06. The coupling narrows r²SCAN's least direct gap by 0.33 eV, to 2.84 eV, which the shift makes 3.61 eV. It narrows r²SCAN's band gap by 0.26 eV, and the same change turns the 3.66 eV in HSE06 into 3.40 eV.", "All polarisations reach 1 per μm together, at 3.61 eV.", "Up to 11 eV, the mean ε₂, smoothed by 0.1 eV, has peaks of 3.7 at 3.9 eV, 4.0 at 4.8 eV, 2.7 at 6.3 eV and 2.0 at 7.4 eV.", "Without the coupling, by the same functional and shift, absorption would reach 1 per μm at 3.94 eV, which is 0.28 eV above its band gap of 3.66 eV; the spread between polarisations would be 0.23 eV; the index at 589 nm would be 1.95; the Abbe number would be 15.6; a film's efficiency would be 0.0%."]}, "run_times": {"this_property": ["r²SCAN single point (12 atoms, 50 k-points): 8 s on 4 vCPUs (Intel Xeon).", "HSE06 single point with band energies (12 atoms, 50 k-points, bands at 8 k-points): 15 s on 16 vCPUs (AMD EPYC).", "r²SCAN+SOC single point with band energies (12 atoms, 50 k-points, with a search for the band edges over many further k-points): 7 s on 16 vCPUs (AMD EPYC).", "r²SCAN+SOC single point with independent-particle optics (12 atoms, 108 k-points, 2,916-point k-mesh for the optics, 166 bands): 8.8 min on 16 vCPUs (Intel Xeon).", "r²SCAN single point with independent-particle optics (12 atoms, 108 k-points, 2,916-point k-mesh for the optics, 83 bands): 45 s on 16 vCPUs (AMD EPYC).", "r²SCAN single point with independent-particle optics (12 atoms, 96 k-points, 48-point k-mesh for the optics, 83 bands, k·p interpolation between the k-points): 28 s on 4 vCPUs (AMD EPYC).", "Together these used 2.7 vCPU-hours."]}}